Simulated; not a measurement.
{"formula": "ScMn2Pt9", "space_group": "P4/mmm", "property": "relaxed structure and formation energy", "method": {"name": "r²SCAN", "program": "our DFT code", "known_error": "On magnetic metals in our tests, it missed measured formation enthalpies by 0.08 eV per atom and volumes by 2% on average. Its competing phases and elements may have used any of our builds. Put on one zero, their energies agreed within 0.13 meV per atom in nine of ten, but about one magnetic run in fifty ended in another state."}, "notes": ["A learned potential took the relaxation's first steps, and DFT finished it. No distortion of lower symmetry was looked for, except any that an order of spins or orbitals brings, so the crystal may be unstable against one.", "The values with spin–orbit coupling rest on a further run, with no atom moved and the spins started along c. All the others leave it out. In our tests on six compounds, our DFT code and VASP differed by 0.01 eV per atom on average in the coupling's effect on the formation energy.", "The hull is built from a list of measured and predicted phases of these elements, in the same method. Most of those were relaxed by a learned potential and then loosely by DFT, which in a few left the potential's cell as it was.", "In our tests the cohesive energies of 22 transition metals missed by 0.4 eV per atom on average, and a compound carries its elements' errors in proportion.", "The states at the Fermi level are averaged over about 0.1 eV.", "A label such as Pt1 counts that element's sites, in the structure's order.", "The formation energy is relative to hcp Sc (ferromagnetic in r²SCAN, unlike the real metal; the moments lower that metal by about 40 meV per Sc atom), antiferromagnetic δ-Mn (lower in r²SCAN than its usual form) and fcc Pt.", "Our list of phases has no other structure of this formula, so none was compared.", "r²SCAN can give a metal moments that are too large, or that the real one lacks, and can choose the wrong order."], "caution": "Some of these results are doubtful; see the notes after them.", "structure": {"cell": {"a": 3.934, "c": 11.802}, "sites": [["Sc", "1a", 0, 0, 0], ["Mn", "2g", 0, 0, 0.3365], ["Pt", "1c", 0.5, 0.5, 0], ["Pt", "2e", 0, 0.5, 0.5], ["Pt", "2h", 0.5, 0.5, 0.3349], ["Pt", "4i", 0, 0.5, 0.1704]], "relaxed_in": "r²SCAN", "before_relaxation": {"source": "a calculated one from the Alexandria database", "space_group": "P4/mmm", "cell": {"a": 3.959, "c": 11.859}, "sites": [["Sc", "1a", 0, 0, 0], ["Mn", "2g", 0, 0, 0.3363], ["Pt", "1c", 0.5, 0.5, 0], ["Pt", "2e", 0, 0.5, 0.5], ["Pt", "2h", 0.5, 0.5, 0.3351], ["Pt", "4i", 0, 0.5, 0.1709]]}}, "values": {"formation_energy_eV_per_atom": -0.711, "energy_above_hull_meV_per_atom": 5, "cohesive_energy_eV_per_atom": 5.84, "band_gap_eV": 0.0, "states_at_fermi_level_per_eV_per_atom": 0.76, "unenhanced_sommerfeld_coefficient_mJ_per_K2_per_mol_of_atoms": 1.8, "density_g_per_cm3": 17.37, "volume_Å3_per_atom": 15.22, "magnetic_order": "ferromagnetic", "kind_of_order_is_decided_in_this_method": false, "net_moment_μB_per_formula_unit": 9.04, "formation_energy_with_spin_orbit_eV_per_atom": -0.686, "band_gap_with_spin_orbit_eV": 0.0, "states_at_fermi_level_with_spin_orbit_per_eV_per_atom": 0.75, "dimensions_of_bonding": 3, "is_polar": false, "nearest_neighbours_Å": {"Mn–Pt": 2.76, "Pt–Pt": 2.76, "Sc–Pt": 2.78}, "neighbours": {"Sc": "12 Pt (4 at 2.78 and 8 at 2.81 Å) [cuboctahedron]", "Mn": "12 Pt (4 at 2.76 and 8 at 2.78 Å) [cuboctahedron]", "Pt1": "4 Sc at 2.78 Å and 8 Pt at 2.81 Å [cuboctahedron]", "Pt2": "4 Mn at 2.76 Å and 8 Pt (4 at 2.77 and 4 at 2.78 Å) [cuboctahedron]", "Pt3": "8 Pt (4 at 2.76 and 4 at 2.77 Å) and 4 Mn at 2.78 Å [cuboctahedron]", "Pt4": "8 Pt (2 at 2.76, 4 at 2.78 and 2 at 2.81 Å), 2 Mn at 2.78 Å and 2 Sc at 2.81 Å [cuboctahedron]"}, "shortest_distances_of_other_pairs_Å": {"Mn–Mn": 3.86, "Sc–Sc": 3.93, "Sc–Mn": 3.97}, "lowest_mixture_of_other_formulas": [{"formula": "MnPt3", "space_group": "Pm-3m", "share_of_atoms": 0.667, "formation_energy_eV_per_atom": -0.515, "structure_is_from": "the Materials Project"}, {"formula": "ScPt3", "space_group": "Pm-3m", "share_of_atoms": 0.333, "formation_energy_eV_per_atom": -1.119, "structure_is_from": "the Materials Project"}], "energy_above_that_mixture_meV_per_atom": 5}, "notes_on_the_results": {"notes": ["The relaxed crystal is itself among the listed phases, one from Alexandria.", "The magnetic order is undecided, since the lowest states are too close to rank with confidence."]}, "run_times": {"relaxation_and_ground_state": ["The learned potential PET-OMat, first guess at the structure, which DFT may not use (12 atoms): 10 s on 4 vCPUs (AMD EPYC).", "Our DFT code, r²SCAN single point, 3 runs (12 atoms, spin-polarised): from 14 s (50 k-points) to 27 s (256 k-points, light settings) on 4 vCPUs (AMD EPYC), summing to 64 s.", "Our DFT code, r²SCAN single point, 14 runs (spin-polarised): from 13 s (12 atoms, 486 k-points) to 60 s (48 atoms, 64 k-points, light settings) on 16 vCPUs, summing to 5.6 min.", "Our DFT code, r²SCAN relaxation, 3 runs (spin-polarised): from 19 s (12 atoms, 196 k-points, 5 steps) to 77 s (24 atoms, 324 k-points, 4 steps) on 16 vCPUs (AMD EPYC), summing to 2.0 min.", "Our DFT code, r²SCAN single point (24 atoms, 324 k-points, spin-polarised): 5.7 min on 16 vCPUs (AMD EPYC).", "Our DFT code, r²SCAN relaxation (24 atoms, 324 k-points, spin-polarised, 4 steps): 9.3 min on 32 vCPUs (Intel Xeon).", "Our DFT code, r²SCAN single point with band energies (12 atoms, 648 k-points, bands at 126 k-points, spin-polarised): 29 s on 16 vCPUs (AMD EPYC).", "Our DFT code, r²SCAN single point with density of states (12 atoms, 128 k-points, 1,024-point k-mesh for the density of states, spin-polarised): 16 s on 16 vCPUs (AMD EPYC).", "Our DFT code, r²SCAN+SOC single point with density of states (12 atoms, 128 k-points, 1,024-point k-mesh for the density of states): 52 s on 16 vCPUs (AMD EPYC).", "Together these used 9.0 vCPU-hours."]}}